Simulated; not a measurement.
{"formula": "CdPb2O2At2", "space_group": "C2/m", "property": "relaxed structure and formation energy", "method": {"name": "r²SCAN+rVV10", "program": "dft", "known_error": "On layered crystals in our tests, it missed measured formation enthalpies by 0.08 eV per atom and volumes by 1.9% on average."}, "notes": ["A learned potential took the relaxation's first steps, and DFT finished it. No distortion of lower symmetry was looked for, except any that an order of spins or orbitals brings, so the crystal may be unstable against one.", "The values with spin–orbit coupling rest on a further run, with no atom moved. All the others leave it out. In our tests on four compounds of Pb, formation energies lay 0.12 eV per atom below measured enthalpies on average without the coupling, and 0.03 below with it.", "The hull is built from a list of measured and predicted phases of these elements, in the same method. Most of those were relaxed by a learned potential and then loosely by DFT, which in a few left the potential's cell as it was.", "Our list of phases has no other structure of this formula, so none was compared.", "Nearly all the compounds of At from which the hull is built are copies of like elements' compounds, so a missing competing phase is likelier than usual.", "Spin–orbit coupling, left out unless a result names it, is strong in At. In our r²SCAN tests it raised four astatides' formation energies by 0.2 eV per At atom, lowered KAtF₄'s by as much, and narrowed the astatides' gaps by up to 0.9 eV.", "Astatine has no stable isotope, so this crystal is radioactive.", "The gap of an oxide of Zn, Cd, In or tetravalent Sn in r²SCAN+rVV10 is often half the real one.", "With spin–orbit coupling a gap in r²SCAN+rVV10 is usually too narrow, so it needn't be nearer the real one than the gap without."], "values": {"formation_energy_eV_per_atom": -1.004, "energy_above_hull_meV_per_atom": 2, "band_gap_eV": 2.19, "gap_is_direct": false, "least_direct_gap_eV": 2.35, "density_g_per_cm3": 8.77, "volume_Å3_per_atom": 26.47, "magnetic_order": "none", "formation_energy_with_spin_orbit_eV_per_atom": -0.882, "band_gap_with_spin_orbit_eV": 1.48, "least_direct_gap_with_spin_orbit_eV": 1.57, "dimensions_of_bonding": 2, "is_polar": false, "nearest_neighbours_Å": {"Cd–O": 2.18, "Pb–O": 2.29, "Cd–At": 3.15}, "neighbours": {"Cd": "2 O at 2.18 Å (180° apart) and 4 At at 3.15 Å [CdO₂At₄ octahedron, angles 81 to 99°]", "Pb": "3 O (1 at 2.29 and 2 at 2.42 Å) and 3 At (1 at 3.56 and 2 at 3.60 Å) [2 more At at 4.01 Å]", "O": "1 Cd at 2.18 Å and 3 Pb (1 at 2.29 and 2 at 2.42 Å)", "At": "2 Cd at 3.15 Å (81° apart) and 3 Pb (1 at 3.56 and 2 at 3.60 Å)"}, "shortest_distances_of_other_pairs_Å": {"Pb–Pb": 3.63, "Cd–Pb": 3.71}, "lowest_mixture_of_other_formulas": [{"formula": "Pb3O2At2", "space_group": "Pnma", "share_of_atoms": 0.5, "formation_energy_eV_per_atom": -1.016, "structure_is_by_analogy": true}, {"formula": "CdO", "space_group": "Fm-3m", "share_of_atoms": 0.286, "formation_energy_eV_per_atom": -1.313, "structure_is_from": "the Materials Project"}, {"formula": "PbAt2", "space_group": "P6_3mc", "share_of_atoms": 0.214, "formation_energy_eV_per_atom": -0.57, "structure_is_by_analogy": true}], "energy_above_that_mixture_meV_per_atom": 2}, "structure": {"cell": {"a": 12.588, "b": 4.073, "c": 8.519, "beta": 121.94}, "sites": [["Cd", "2a", 0, 0, 0], ["Pb", "4i", 0.1967, 0, 0.795], ["O", "4i", 0.1909, 0, 0.0588], ["At", "4i", 0.4285, 0, 0.6766]], "relaxed_in": "r²SCAN+rVV10", "before_relaxation": {"source": "a guess, made by putting other elements into another crystal's structure, with its cell estimated from like compounds, by learned potentials and a fit to DFT's volumes", "space_group": "C2/m", "cell": {"a": 12.876, "b": 4.124, "c": 8.66, "beta": 121.18}, "sites": [["Cd", "2a", 0, 0, 0], ["Pb", "4i", 0.2017, 0, 0.8025], ["O", "4i", 0.189, 0, 0.0569], ["At", "4i", 0.4304, 0, 0.6845]]}}, "notes_on_the_results": {"notes": ["Through its 3 O, Pb shares edges with 2 Pb, and corners with 2 Pb (Pb–O–Pb 115°). That count leaves out Cd and At.", "The strongest bonds, judged by their lengths, form layers, and the shortest contact between those is Pb–At at 4.01 Å.", "The formation energy is relative to hcp Cd, fcc Pb, O₂ molecules and solid At₂ (a calculated form, as the solid has never been made).", "The relaxed crystal is itself among the listed phases, one built by analogy with a form of Pb₂CdO₂I₂.", "No moments survive from a start with parallel spins.", "The band gap is indirect, from the zone-boundary point k = (1, 0, 0) to a point near k = (1, 0, −0.4). The least direct gap lies at a point near k = (1.03, 0, −0.28). Here k is in the reciprocal axes of the conventional cell."]}, "run_times": {"relaxation_and_ground_state": ["The learned potential PET-MAD, first guess at the structure, which DFT may not use (7 atoms): 14 s on 4 vCPUs (AMD EPYC).", "r²SCAN+rVV10 single point, 2 runs (7 atoms): 21 s (36 k-points) and 67 s (48 k-points, spin-polarised) on 4 vCPUs (Intel Xeon).", "r²SCAN+rVV10 relaxation (7 atoms, 48 k-points, 26 steps): 7.7 min on 4 vCPUs (Intel Xeon).", "r²SCAN+rVV10 relaxation (7 atoms, 200 k-points, 6 steps): 64 s on 16 vCPUs (Intel Xeon).", "r²SCAN+rVV10 single point with band energies (7 atoms, 60 k-points, bands at 106 k-points): 14 s on 16 vCPUs (Intel Xeon).", "r²SCAN+rVV10 single point with band energies, 3 runs (7 atoms, 60 k-points): from 26 s (bands at 32 k-points) to 30 s (bands at 33 k-points) on 4 vCPUs (Intel Xeon), summing to 84 s.", "r²SCAN+rVV10+SOC single point with band energies, 2 runs (7 atoms, 36 k-points): 38 s (bands at 12 k-points) and 3.1 min (with a search for the band edges over many further k-points) on 16 vCPUs (Intel Xeon).", "Together these used 2.1 vCPU-hours."]}}